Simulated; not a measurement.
{"material": "amorphous SiO₂/largely crystalline HfO₂ with an oxide layer of 75% Ba and 25% Nb", "family": "dipole layers between amorphous silica and largely crystalline hafnia", "design": {"dopant": "Nb", "codopant": "Ba", "share": 75}, "added_cations_1e14_per_cm2": {"Ba": 5.44, "Nb": 1.81}, "method": "Learned potentials made this structure. NEP89 quenched the two films, and PET-MAD relaxed them, and then, with every mass set to 25 u, melted the middle of the stack at 5000 K, held it at 3200 K for 4.5 ps, cooled it to 1400 K in 9 ps and then to 100 K, and relaxed it. r²SCAN at 500 eV (PAW, Γ point, dipole correction) then relaxed it for up to 12 steps, towards 0.12 eV/Å. Atoms tagged 0 stayed where the potentials put them, and those tagged 2 moved as one body. The undoped stacks' and crystalline oxides' values were calculated beforehand in the DFT code, with the same PAW files. A threshold shift is the vacuum step of a blank, which is the same stack with a layer of HfO₂, less this stack's.", "check_against_measurements": "This method missed its check: for six elements, differences between mean shifts were 0.32 V off, where 0.25 was allowed and predicting no change gives 0.44. That supports a large change's direction, and not its size. The other quantities are unchecked. No measured shift was compared for Ba. No measured shift was compared for Nb.", "limits": "There is no silicon channel, gate metal or fixed charge, and the layer was put at the interface by hand. The potentials have no explicit long-range electrostatics. PET-MAD's energies favour large dipoles more than r²SCAN's do, so it probably exaggerates differences between layers. The slab's free faces can set its gap. The melt's height is fixed by an assumed volume for each oxide, which the added thickness mostly repeats.", "note": "This is one small glass. Its step scatters from glass to glass by 0.6 to 1.2 V, depending on the layer, so only the mean of many is a prediction. A state's shares are as the DFT code divides it among the atoms, and another division would give other shares.", "zero_of_the_shifts": "The blank only adds HfO₂ to HfO₂, which should shift nothing, yet its vacuum step lies 0.26 ± 0.05 V from that of the stack with no layer, for an unknown cause. So the zero of these shifts is unsure by about that much, and those from the blank were mostly more negative than the measured ones.", "threshold_shift_of_all_cells_V": {"mean": -1.18, "standard_error": 0.075, "cells": 127, "mean_from_the_stack_with_no_layer": -0.92}, "r2SCAN": {"vacuum_step_hafnia_less_silica_eV": -0.409, "slab_gap_eV": 3.222, "highest_filled_state_shares": {"Si": 0.04, "O": 0.94, "Hf": 0.0, "Nb": 0.0, "Ba": 0.01}, "lowest_empty_state_shares": {"Si": 0.01, "O": 0.31, "Hf": 0.02, "Nb": 0.64, "Ba": 0.01}, "threshold_shift_V": 0.013, "largest_force_left_eV_per_angstrom": 0.091, "dopants": {"Ba": {"effective_coordination_number": 6.05, "oxygen_bond_angstrom": 2.735, "share_of_its_oxygens_on_Si": 0.48, "share_of_its_oxygens_on_Hf": 0.58}, "Nb": {"effective_coordination_number": 4.92, "oxygen_bond_angstrom": 1.963, "share_of_its_oxygens_on_Si": 0.22, "share_of_its_oxygens_on_Hf": 0.56}}, "Si_O_Si_bridges": 43, "oxygens_on_one_Si": 10, "O_O_bonds": 0}, "structure_from_the_learned_potentials": {"cell_angstrom": [10.5, 10.5, 31.0], "elements": "Si O O Si Si Si Si O O Si Si O Si O O O O O O Si O O Si O O O O Si O Si O Si O O O O O O Si O O O Si O Si O Si Si O Si O Si Si O O Si O O O O O O O Si O Si O O O O O O O O O O Hf O O O O O O Hf Hf O Hf Hf Hf Hf O Hf O O Hf Hf Hf O O O O O O Hf Hf O O O O O O O Hf O O Hf O O O O O Hf O Hf O O O O O O O Hf O Hf O Hf Hf O O O Hf O Hf Hf Nb Ba O Ba O O O Nb Ba O O O Ba Ba O O Ba O O", "tags": "1110011111001010100011011001101010001010101110000111001010011011011101011112112112111111121112112111212211211121221112212111221212211211211122111111111111111111111", "positions_angstrom": [[2.27, 0.873, 15.287], [4.018, 6.163, 12.766], [4.205, 0.403, 12.13], [3.596, 3.694, 6.761], [5.059, 10.08, 8.581], [5.279, 5.29, 12.141], [1.766, 7.27, 15.129], [1.756, 0.49, 11.428], [3.307, 3.762, 16.484], [0.762, 0.365, 12.715], [6.963, 6.134, 8.348], [6.933, 4.547, 8.639], [8.992, 9.929, 11.173], [4.485, 0.013, 5.37], [5.785, 4.314, 13.278], [4.47, 0.942, 7.884], [2.392, 10.494, 16.661], [0.477, 1.61, 8.028], [4.698, 9.013, 7.433], [1.615, 8.083, 7.22], [1.676, 7.242, 13.472], [10.327, 5.84, 9.503], [4.222, 6.594, 6.714], [0.411, 4.052, 11.544], [7.987, 3.682, 10.991], [10.227, 4.294, 7.37], [6.672, 10.283, 8.747], [4.334, 9.411, 11.407], [4.67, 4.666, 10.759], [5.058, 1.201, 6.367], [10.195, 9.721, 12.352], [3.952, 9.093, 5.969], [9.804, 10.32, 9.819], [4.401, 7.62, 5.433], [2.312, 8.982, 6.01], [0.42, 6.954, 7.147], [3.782, 1.349, 15.026], [8.428, 6.353, 7.646], [4.5, 3.354, 9.78], [5.656, 6.439, 7.456], [1.562, 10.484, 14.078], [4.059, 3.789, 8.308], [3.033, 1.458, 11.607], [3.422, 2.26, 10.3], [7.322, 3.271, 9.638], [4.502, 2.638, 5.917], [7.608, 0.792, 7.848], [0.862, 3.185, 7.845], [8.03, 2.126, 8.72], [6.877, 7.699, 11.045], [1.242, 2.04, 15.697], [0.938, 4.963, 10.31], [9.959, 5.845, 7.886], [2.048, 3.235, 6.744], [8.359, 8.344, 11.26], [10.395, 0.1, 8.281], [6.759, 7.233, 9.528], [1.39, 3.783, 9.271], [3.802, 5.15, 6.112], [4.193, 9.738, 9.854], [5.803, 8.784, 11.644], [8.996, 0.065, 7.419], [2.566, 2.631, 12.657], [2.664, 6.91, 12.232], [0.916, 9.347, 8.02], [1.019, 3.184, 12.781], [5.87, 2.539, 9.918], [7.923, 0.366, 11.824], [6.688, 1.162, 6.532], [1.974, 6.034, 11.026], [2.917, 7.122, 7.628], [6.561, 6.368, 11.942], [2.74, 10.262, 19.163], [1.49, 3.283, 20.896], [9.399, 9.831, 20.663], [6.811, 0.178, 25.63], [9.125, 6.386, 16.778], [8.802, 3.256, 15.354], [8.741, 5.954, 23.99], [9.723, 5.203, 20.765], [7.891, 0.91, 17.456], [10.005, 3.914, 23.248], [6.542, 4.096, 20.86], [4.483, 2.19, 16.814], [8.401, 8.1, 20.019], [2.66, 7.894, 18.498], [1.407, 4.047, 15.884], [5.328, 6.565, 20.977], [0.132, 2.295, 22.26], [5.339, 5.754, 24.499], [9.177, 7.499, 21.842], [5.684, 2.198, 22.698], [3.413, 2.427, 18.756], [3.652, 9.345, 24.458], [5.836, 9.974, 20.843], [10.36, 5.863, 22.653], [7.678, 7.532, 23.283], [5.826, 3.268, 18.102], [6.743, 10.192, 15.208], [7.074, 6.515, 19.842], [6.723, 4.755, 25.473], [4.825, 8.35, 19.922], [0.443, 7.455, 23.754], [5.571, 9.796, 24.439], [1.886, 1.52, 19.717], [6.765, 8.379, 21.632], [7.485, 2.62, 23.54], [4.001, 2.385, 21.511], [8.562, 2.968, 18.791], [6.22, 6.092, 22.71], [2.063, 2.417, 23.374], [3.726, 7.438, 22.091], [2.815, 0.489, 23.202], [6.137, 7.824, 24.61], [6.175, 1.487, 20.567], [7.724, 3.022, 16.876], [4.02, 5.0, 20.54], [6.456, 0.21, 22.822], [4.697, 4.041, 23.476], [4.978, 0.204, 17.526], [3.585, 6.485, 25.001], [2.931, 3.937, 22.41], [1.153, 8.071, 21.165], [8.666, 1.082, 19.58], [8.62, 9.211, 23.901], [9.964, 0.746, 23.345], [1.441, 0.634, 21.493], [8.976, 2.341, 25.579], [8.183, 8.526, 16.841], [1.912, 5.58, 22.967], [4.532, 1.231, 24.026], [8.099, 4.655, 19.76], [2.362, 5.847, 15.552], [8.253, 0.87, 24.46], [0.157, 5.023, 17.08], [10.319, 9.242, 22.526], [8.377, 3.997, 24.674], [9.025, 2.159, 21.159], [3.958, 10.14, 21.701], [0.11, 1.193, 18.926], [2.535, 7.613, 23.757], [1.53, 9.544, 23.506], [4.99, 3.202, 19.862], [2.867, 8.776, 20.534], [3.649, 9.091, 17.382], [1.384, 5.67, 19.303], [3.16, 8.378, 11.74], [8.622, 4.633, 13.213], [7.254, 9.72, 19.301], [6.051, 2.755, 15.722], [0.088, 1.844, 12.899], [6.797, 9.821, 16.966], [6.35, 1.704, 13.318], [5.322, 8.302, 17.008], [2.942, 8.26, 15.734], [0.271, 7.598, 15.702], [0.188, 9.518, 17.572], [5.068, 5.585, 15.619], [0.859, 4.22, 13.973], [8.14, 6.369, 15.09], [8.489, 8.63, 14.131], [7.859, 5.083, 17.645], [9.629, 7.306, 18.671]]}, "structure_after_r2SCAN": {"cell_angstrom": [10.5, 10.5, 31.0], "elements": "Si O O Si Si Si Si O O Si Si O Si O O O O O O Si O O Si O O O O Si O Si O Si O O O O O O Si O O O Si O Si O Si Si O Si O Si Si O O Si O O O O O O O Si O Si O O O O O O O O O O Hf O O O O O O Hf Hf O Hf Hf Hf Hf O Hf O O Hf Hf Hf O O O O O O Hf Hf O O O O O O O Hf O O Hf O O O O O Hf O Hf O O O O O O O Hf O Hf O Hf Hf O O O Hf O Hf Hf Nb Ba O Ba O O O Nb Ba O O O Ba Ba O O Ba O O", "tags": "1110011111001010100011011001101010001010101110000111001010011011011101011112112112111111121112112111212211211121221112212111221212211211211122111111111111111111111", "positions_angstrom": [[2.243, 0.554, 15.331], [4.027, 6.082, 12.78], [4.168, 0.322, 12.128], [3.596, 3.694, 6.761], [5.059, 10.08, 8.581], [5.284, 5.203, 12.152], [1.793, 6.949, 15.143], [1.755, 0.422, 11.382], [3.288, 3.471, 16.632], [0.765, 0.255, 12.674], [6.963, 6.134, 8.348], [6.933, 4.547, 8.639], [8.954, 9.901, 11.175], [4.485, 0.013, 5.37], [5.758, 4.151, 13.24], [4.47, 0.942, 7.884], [2.315, 10.066, 16.64], [0.477, 1.61, 8.028], [4.698, 9.013, 7.433], [1.615, 8.083, 7.22], [1.674, 7.073, 13.495], [10.328, 5.828, 9.504], [4.222, 6.594, 6.714], [0.438, 4.027, 11.579], [8.092, 3.748, 10.912], [10.227, 4.294, 7.37], [6.672, 10.283, 8.747], [4.299, 9.335, 11.397], [4.662, 4.653, 10.745], [5.058, 1.201, 6.367], [10.17, 9.639, 12.322], [3.952, 9.093, 5.969], [9.782, 10.295, 9.816], [4.401, 7.62, 5.433], [2.312, 8.982, 6.01], [0.42, 6.954, 7.147], [3.763, 1.041, 15.121], [8.428, 6.353, 7.646], [4.511, 3.335, 9.778], [5.656, 6.439, 7.456], [1.561, 10.309, 14.02], [4.059, 3.789, 8.308], [3.023, 1.398, 11.585], [3.448, 2.22, 10.302], [7.344, 3.283, 9.628], [4.502, 2.638, 5.917], [7.608, 0.792, 7.848], [0.862, 3.185, 7.845], [8.03, 2.126, 8.72], [6.855, 7.63, 11.083], [1.25, 1.736, 15.778], [0.922, 4.938, 10.321], [9.959, 5.845, 7.886], [2.048, 3.235, 6.744], [8.316, 8.315, 11.289], [10.395, 0.1, 8.281], [6.742, 7.192, 9.557], [1.39, 3.783, 9.271], [3.802, 5.15, 6.112], [4.193, 9.692, 9.846], [5.758, 8.703, 11.66], [8.996, 0.065, 7.419], [2.565, 2.55, 12.663], [2.672, 6.822, 12.242], [0.916, 9.347, 8.02], [1.013, 3.087, 12.774], [5.896, 2.553, 9.935], [7.901, 0.365, 11.816], [6.688, 1.162, 6.532], [1.979, 5.993, 11.015], [2.917, 7.122, 7.628], [6.561, 6.29, 11.979], [2.75, 9.842, 19.22], [1.481, 2.826, 21.011], [9.374, 9.382, 20.791], [6.811, -0.307, 25.734], [9.116, 6.003, 16.857], [8.761, 2.802, 15.438], [8.741, 5.47, 24.094], [9.706, 4.752, 20.858], [7.844, 0.499, 17.558], [10.005, 3.429, 23.353], [6.542, 3.645, 20.966], [4.44, 1.878, 16.93], [8.388, 7.654, 20.137], [2.66, 7.491, 18.535], [1.414, 3.743, 15.931], [5.33, 6.104, 21.093], [0.131, 1.815, 22.374], [5.339, 5.27, 24.604], [9.175, 7.023, 21.951], [5.679, 1.725, 22.817], [3.396, 2.018, 18.856], [3.652, 8.861, 24.562], [5.838, 9.5, 20.949], [10.355, 5.381, 22.768], [7.678, 7.048, 23.388], [5.835, 2.802, 18.243], [6.779, 9.805, 15.245], [7.063, 6.065, 19.936], [6.723, 4.271, 25.578], [4.82, 7.879, 20.026], [0.443, 6.971, 23.858], [5.571, 9.312, 24.544], [1.886, 1.082, 19.83], [6.747, 7.897, 21.743], [7.485, 2.136, 23.644], [4.003, 1.908, 21.62], [8.558, 2.536, 18.893], [6.214, 5.612, 22.816], [2.063, 1.933, 23.479], [3.714, 6.98, 22.182], [2.815, 0.005, 23.306], [6.137, 7.34, 24.714], [6.181, 1.016, 20.678], [7.699, 2.623, 16.974], [4.016, 4.531, 20.675], [6.456, -0.275, 22.927], [4.697, 3.557, 23.581], [4.937, -0.167, 17.523], [3.585, 6.001, 25.106], [2.93, 3.46, 22.522], [1.158, 7.601, 21.221], [8.633, 0.658, 19.7], [8.62, 8.727, 24.005], [9.964, 0.261, 23.449], [1.455, 0.172, 21.589], [8.976, 1.857, 25.683], [8.193, 8.138, 16.876], [1.912, 5.096, 23.072], [4.532, 0.747, 24.13], [8.087, 4.218, 19.856], [2.372, 5.494, 15.47], [8.253, 0.386, 24.565], [0.187, 4.687, 17.155], [10.313, 8.767, 22.644], [8.377, 3.512, 24.779], [9.018, 1.704, 21.278], [3.947, 9.679, 21.773], [0.104, 0.764, 19.061], [2.535, 7.128, 23.862], [1.53, 9.06, 23.61], [4.991, 2.745, 19.993], [2.867, 8.327, 20.588], [3.631, 8.724, 17.419], [1.382, 5.222, 19.415], [3.127, 8.307, 11.752], [8.555, 4.227, 13.297], [7.239, 9.253, 19.394], [5.99, 2.527, 15.823], [0.096, 1.734, 12.841], [6.784, 9.413, 17.003], [6.237, 1.401, 13.49], [5.329, 7.927, 17.084], [3.021, 7.869, 15.754], [0.318, 7.266, 15.767], [0.147, 9.12, 17.681], [5.042, 5.293, 15.652], [0.758, 3.98, 14.054], [8.201, 6.012, 15.132], [8.66, 8.281, 14.176], [7.884, 4.668, 17.72], [9.59, 6.907, 18.748]]}, "run_times": ["melt and quench of 2 cells with the learned potential PET-MAD, 64 runs (163 atoms): 2,901 to 10,385 s each on 4 vCPUs (AMD EPYC, Intel Xeon).", "r²SCAN relaxation, 127 runs (163 atoms): 127 to 1,508 s each on 16 vCPUs (AMD EPYC, Intel Xeon).", "HSE06 single point, 4 runs (163 atoms): 476 to 915 s each on 16 vCPUs (AMD EPYC, Intel Xeon)."]}